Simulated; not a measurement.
{"formula": "SrCa2Cu9", "space_group": "R-3m", "property": "electric field gradients and quadrupole couplings", "method": {"name": "r²SCAN", "program": "dft", "known_error": "In our tests on 74 crystals, 83 quadrupole couplings of various elements lay typically 10% from the measured ones, and within 25% four times in five, though small ones can be far off."}, "notes": ["The gradients are for atoms at rest. Vzz is the tensor's principal value of largest size. A coupling is the size of eQVzz/h, for the isotope's tabulated quadrupole moment Q (Stone, IAEA, INDC(NDS)-0833, 2021). A site's number counts its element's sites in the structure's order."], "caution": "Some of these results are doubtful; see the notes after them.", "structure": {"cell": {"a": 5.23, "c": 24.812}, "sites": [["Sr", "3a", 0, 0, 0], ["Ca", "6c", 0, 0, 0.143], ["Cu", "3b", 0, 0, 0.5], ["Cu", "6c", 0, 0, 0.3314], ["Cu", "18h", 0.1641, 0.8359, 0.4147]], "relaxed_in": "r²SCAN", "starting_structure": "a calculated one from the Alexandria database"}, "values": {"sites": {"Sr": {"Vzz_1e21_V_per_m2": 6.96, "asymmetry": 0.0, "isotope": "87Sr", "quadrupole_coupling_size_MHz": 51.3, "highest_NQR_line_MHz": 8.55}, "Ca": {"Vzz_1e21_V_per_m2": null}, "Cu1": {"Vzz_1e21_V_per_m2": -4.65, "asymmetry": 0.0, "Vzz_axis": "along c", "isotope": "63Cu", "quadrupole_coupling_size_MHz": 24.7, "highest_NQR_line_MHz": 12.4}, "Cu2": {"Vzz_1e21_V_per_m2": -3.91, "asymmetry": 0.0, "Vzz_axis": "along c", "isotope": "63Cu", "quadrupole_coupling_size_MHz": 20.8, "highest_NQR_line_MHz": 10.4}, "Cu3": {"Vzz_1e21_V_per_m2": 3.96, "asymmetry": 0.98, "isotope": "63Cu", "quadrupole_coupling_size_MHz": 21.1, "highest_NQR_line_MHz": 12.1}}}, "ground_state": {"method": "r²SCAN", "program": "dft", "energy_above_hull_meV_per_atom": 41, "magnetic_order": "none"}, "notes_on_the_results": {"notes": ["In 10²¹ V/m², Vzz comes out as −0.01 (asymmetry 0.00) at Ca. That isn't given as a value, since it changes much with the k-points.", "By Löwdin's projections, Cu1's d orbitals hold 9.77 electrons, and dxy + dx²−y² − (dxz + dyz)/2 − dz² is 0.00, with z along the axis of Vzz; Cu2's d orbitals hold 9.79 electrons, and dxy + dx²−y² − (dxz + dyz)/2 − dz² is +0.02, with z along the axis of Vzz; Cu3's d orbitals hold 9.77 electrons, and dxy + dx²−y² − (dxz + dyz)/2 − dz² is 0.00, with z along the axis of Vzz. These counts move charge from anions to cations, so they compare only between sites with like neighbours, and to about 0.03 electron. A positive imbalance makes Vzz more positive, but uneven p orbitals, which aren't counted, often outweigh it.", "At Sr, a coarser mesh of k-points may change the gradient by up to a quarter, or by 0.04 × 10²¹ V/m² where it is small.", "Where the asymmetry is near 1, Vzz's sign and axis say little."]}, "run_times": {"this_property": ["r²SCAN single point with electric field gradients (12 atoms, 1,323 k-points): 21 s on 16 vCPUs (Intel Xeon).", "r²SCAN single point with electric field gradients (12 atoms, 500 k-points): 42 s on 4 vCPUs (Intel Xeon).", "r²SCAN single point (12 atoms, 500 k-points): 71 s on 4 vCPUs (Intel Xeon).", "Together these used 13 vCPU-minutes."]}}